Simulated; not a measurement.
{"stack_from_the_bottom_up": "Mo(110) | PtSi(010)", "subject": "The electrical resistance and the adhesion of a clean, sharp join of two conductors, as at the floor of a via in a chip's wiring.", "series": ["Sharp joins with Mo(110) (what changes is the other conductor, and with it the match of the lattices)", "Sharp joins with PtSi(010) (what changes is the other conductor, and with it the match of the lattices)"], "method": {"structure": "Plane-wave PAW r²SCAN in our DFT code, at 0 K, with a smooth cutoff centred on 570 eV and no spin–orbit coupling. The slab has 154 atoms and 99 Å², with vacuum beyond it and a dipole correction. Its crystals share one plane lattice, at which each bulk was relaxed along the normal. Each lead's outer planes keep that bulk's spacing, and the upper ones move as one block. The rest was relaxed with 8 k-points in the plane and 0.2 eV of Gaussian smearing, without spin.", "search": "The learned potentials PET-MAD-XS and PET-MAD proposed forms, in 495 relaxations and short anneals. Those varied each crystal's translation and twin, and the number of each lead's atoms at its face (by whole formula units), which come from or go to its bulk. 2 of 2 independent searches ended within 0.01 J/m² of PET-MAD's lowest. r²SCAN relaxed 7 forms, and the lowest that kept both leads' crystals whole is given. The faces, their terminations and orientation, and the repeat were chosen, and not searched. The interfaces were kept sharp, so mixing and reaction weren't tried.", "resistance": "Landauer transmission at zero bias between two semi-infinite perfect crystals, from plane-wave PAW DFT in our DFT code, in r²SCAN, PBEsol, LAK (the meta-GGA of Lebeda, Aschebrock and Kümmel) and PBEsol+SOC (with spin–orbit coupling), all on one structure. The junction's potential comes from a slab of 284 atoms, with about 15 Å or more of each crystal, k-points that span 38 Å or more, a Gaussian smearing of 0.1 eV and no search for lower electronic states. Each crystal's potential comes from a bulk run of its own. The plane waves fade out smoothly around 570 eV in r²SCAN, 330 eV in PBEsol, 570 eV in LAK and 330 eV in PBEsol+SOC. The conductance per area, G, is averaged over the electrons' energies at 300 K, with the atoms at rest, and is summed over 56 inequivalent k-points in r²SCAN, on a fixed mesh of 18×6. With G₁ and G₂ the perfect crystals' ballistic conductances, the specific resistance is 1/G − (1/G₁ + 1/G₂)/2, a formula that takes the arriving electrons' directions to be randomised. 1 fΩ m² is 10⁻¹⁵ Ω m².", "adhesion": "The work of adhesion parts two materials. A bare lead is left with a perfect, pure face, for which any atoms come from or go to its bulk. Each half keeps the stack's plane lattice, and was shaken and relaxed by r²SCAN, with no search for reconstructions. The energies are single points with 18 k-points and 0.15 eV of smearing, extrapolated to none, each with a search for lower electronic states, which tries other magnetic orders in r²SCAN only. PBEsol and RPBE use r²SCAN's structures, scaled evenly to their own mean volume of the two leads."}, "checks_and_errors": {"resistance": "This method missed its lab check. On sharp joins of 27 pairs of elemental metals, the main method differed from the resistances measured in cold, mostly sputtered multilayers by a factor of 1.8 on average, with 16 too high, and several off by over threefold. A magnet counted by a quarter of the sum of its two spins' resistances. Without the 4 pairs that mix most in those samples the mean factor was 1.6. Where two pairs' measurements differ by over 75%, it ordered them rightly 83% of the time. Through a layer of h-BN it was many orders of magnitude under the one measurement, whose transferred sheet may not have been in clean contact. We found no usable measurement for a conducting liner, a residue or a compound's join. As a second code, SIESTA with TBtrans repeated 88 of our smaller junctions in PBEsol, on the same structures and by the same formula. Of those, 53 had a liner or residue, and 81 were drawn at random. It gave no result on 2 more. It hadn't finished 2 more. Our DFT code's whole resistance differed from SIESTA's by a median 1.9%, and by at most 17%.", "adhesion": "Works of adhesion missed our lab check, on 12 similar pairs, nearly all with Cu. Clean cells at 0 K differed from the measurements, most of which were made hot, by 99% of their size on average (10 too high).", "our_tests_of_these_stacks": "In 12 stacks, longer leads with refined k-points moved the resistance by under 4%, but by 9% through graphene. In eight, denser k-points moved the work by under 1%. Relaxing 4 Å more of each lead moved the work by up to 3%, and the resistance by up to 4% in six joins and by 5, 9 and 21% through three crystalline films. In 12 joins drawn at random, a search of twice the effort from another seed found a form over 0.01 J/m² lower once, by 0.02 J/m². Another orientation can change both values far more. ", "limits": "A real join is often rough, mixed or contaminated. A small repeat has no widely spaced misfit dislocations, and fixes the crystals' orientation and strain."}, "layers_in_r²SCAN": {"lower Mo": {"crystal": "bcc", "surface_cells": 14, "principal_strains_in_the_plane_percent": [2.1, -1.1], "strain_along_the_normal_percent": -0.3}, "upper PtSi": {"crystal": "MnP type", "axes_of_its_indices_A": [5.6, 3.6, 6.0], "surface_cells": 3, "principal_strains_in_the_plane_percent": [1.1, -2.1], "strain_along_the_normal_percent": 0.5, "least_angle_between_its_closest_rows_and_those_of_the_crystal_below_deg": 6}, "atoms_added_to_the_lower_and_the_upper_lead's_perfect_face": [0, 0]}, "resistance": {"by_method": {"r²SCAN": {"specific_resistance_fOhm_m2": 2.43, "conductance_per_fOhm_m2": 0.2466, "perfect_crystal's_ballistic_conductance_per_fOhm_m2": {"lower Mo": 1.14, "upper PtSi": 0.423}, "percent_of_channels_reflected": {"lower Mo": 78.4, "upper PtSi": 41.7}, "percent_that_must_reflect_for_want_of_a_channel_at_the_same_wavevector_of_this_cell": {"lower Mo": 63.0, "upper PtSi": 0.0}, "change_in_the_resistance_on_every_other_k_point_percent": -4.1}, "PBEsol": {"specific_resistance_fOhm_m2": 2.35, "conductance_per_fOhm_m2": 0.2534, "perfect_crystal's_ballistic_conductance_per_fOhm_m2": {"lower Mo": 1.18, "upper PtSi": 0.426}, "percent_of_channels_reflected": {"lower Mo": 78.5, "upper PtSi": 40.5}, "percent_that_must_reflect_for_want_of_a_channel_at_the_same_wavevector_of_this_cell": {"lower Mo": 64.0, "upper PtSi": 0.0}, "change_in_the_resistance_on_every_other_k_point_percent": -4.1}, "LAK": {"specific_resistance_fOhm_m2": 2.52, "conductance_per_fOhm_m2": 0.2402, "perfect_crystal's_ballistic_conductance_per_fOhm_m2": {"lower Mo": 1.1, "upper PtSi": 0.419}, "percent_of_channels_reflected": {"lower Mo": 78.1, "upper PtSi": 42.7}, "percent_that_must_reflect_for_want_of_a_channel_at_the_same_wavevector_of_this_cell": {"lower Mo": 62.0, "upper PtSi": 0.0}, "change_in_the_resistance_on_every_other_k_point_percent": -3.2}, "PBEsol+SOC": {"specific_resistance_fOhm_m2": 2.58, "conductance_per_fOhm_m2": 0.2342, "perfect_crystal's_ballistic_conductance_per_fOhm_m2": {"lower Mo": 1.16, "upper PtSi": 0.398}, "percent_of_channels_reflected": {"lower Mo": 79.9, "upper PtSi": 41.2}, "percent_that_must_reflect_for_want_of_a_channel_at_the_same_wavevector_of_this_cell": {"lower Mo": 66.0, "upper PtSi": 0.0}, "change_in_the_resistance_on_every_other_k_point_percent": -2.7}}, "range_across_methods_as_percent_of_their_mean": 9.6, "what_it_adds_to_a_via_of_10_by_10_nm_in_r²SCAN_ohm": 24.3, "specific_resistance_if_the_join_scattered_every_electron_at_random_from_r²SCAN's_leads_fOhm_m2": 1.62}, "adhesion": {"lower Mo | upper PtSi": {"work_of_adhesion_J_m2": {"r²SCAN": 3.54, "PBEsol": 3.76, "RPBE": 2.94}, "work_functions_of_the_parted_faces_in_r²SCAN_eV": {"lower half": 4.51, "upper half": 4.99}}}, "with_copper_for_comparison": {"Cu(111) | Mo(110)": {"specific_resistance_fOhm_m2": {"r²SCAN": 1.46, "PBEsol": 1.39, "LAK": 1.53}, "work_of_adhesion_J_m2": {"r²SCAN": 3.58, "PBEsol": 3.82, "RPBE": 2.85}}, "Cu(111) | PtSi(010)": {"specific_resistance_fOhm_m2": {"r²SCAN": 1.2, "PBEsol": 1.18, "LAK": 1.23}, "work_of_adhesion_J_m2": {"r²SCAN": 2.51, "PBEsol": 2.68, "RPBE": 1.79}}}, "bonds_and_charges_in_r²SCAN": {"lower Mo | upper PtSi": {"spacing_of_the_two_first_layers_A": 2.2, "their_ranges_of_heights_A": [0.22, 0.56], "pairs_of_the_two_materials": {"Mo-Si": {"shortest_A": 2.46, "within_3.07_A": {"per_nm2": 19.1, "mean_A": 2.68}}, "Mo-Pt": {"shortest_A": 2.65, "within_3.37_A": {"per_nm2": 17.1, "mean_A": 2.94}}}, "atoms_at_the_interface": {"lower Mo": {"Mo": {"atoms": 14, "mean_bader_charge_e": 0.17}}, "upper PtSi": {"Si": {"atoms": 6, "mean_bader_charge_e": 0.45}, "Pt": {"atoms": 6, "mean_bader_charge_e": -1.17}}}}, "the leads' deeper relaxed planes": {"lower Mo": {"Mo": {"atoms": 28, "mean_bader_charge_e": 0.02}}, "upper PtSi": {"Si": {"atoms": 18, "mean_bader_charge_e": 1.26}, "Pt": {"atoms": 18, "mean_bader_charge_e": -1.18}}}, "net_bader_charge_e_per_nm2": {"lower Mo": 2.9, "upper PtSi": -2.9}}, "structure": {"about": "The relaxed slab. Its first 28 atoms and its next 36 are perfect crystal, which the lower and the upper lead continue.", "cell_A": [[5.5368, 0.0, 0.0], [-0.4548, 17.931, 0.0], [0.0, 0.0, 36.0]], "atoms_A": [["Mo", 3.825, 5.123, 8.721], ["Mo", 2.969, 7.685, 8.721], ["Mo", 2.113, 10.246, 8.721], ["Mo", 1.257, 12.808, 8.721], ["Mo", 0.401, 15.369, 8.721], ["Mo", 0.0, 0.0, 8.721], ["Mo", 4.681, 2.562, 8.721], ["Mo", 1.057, 5.123, 8.721], ["Mo", 0.201, 7.685, 8.721], ["Mo", 4.881, 10.246, 8.721], ["Mo", 4.026, 12.808, 8.721], ["Mo", 3.17, 15.369, 8.721], ["Mo", 2.768, 0.0, 8.721], ["Mo", 1.912, 2.562, 8.721], ["Mo", 4.781, 6.404, 6.5], ["Mo", 3.925, 8.965, 6.5], ["Mo", 3.069, 11.527, 6.5], ["Mo", 2.213, 14.089, 6.5], ["Mo", 1.357, 16.65, 6.5], ["Mo", 0.956, 1.281, 6.5], ["Mo", 0.1, 3.842, 6.5], ["Mo", 2.013, 6.404, 6.5], ["Mo", 1.157, 8.965, 6.5], ["Mo", 0.301, 11.527, 6.5], ["Mo", 4.982, 14.089, 6.5], ["Mo", 4.126, 16.65, 6.5], ["Mo", 3.725, 1.281, 6.5], ["Mo", 2.869, 3.842, 6.5], ["Si", 0.539, 7.728, 24.829], ["Si", 0.387, 13.705, 24.829], ["Si", 0.69, 1.751, 24.829], ["Si", 3.241, 9.721, 24.829], ["Si", 3.089, 15.698, 24.829], ["Si", 3.392, 3.744, 24.829], ["Pt", 1.6, 5.393, 24.829], ["Pt", 1.449, 11.37, 24.829], ["Pt", 1.297, 17.347, 24.829], ["Pt", 4.357, 6.072, 24.829], ["Pt", 4.205, 12.049, 24.829], ["Pt", 4.508, 0.095, 24.829], ["Si", 2.513, 6.734, 26.643], ["Si", 2.361, 12.711, 26.643], ["Si", 2.664, 0.757, 26.643], ["Si", 5.348, 4.742, 26.643], ["Si", 5.196, 10.719, 26.643], ["Si", 5.045, 16.696, 26.643], ["Pt", 1.451, 9.069, 26.643], ["Pt", 1.3, 15.046, 26.643], ["Pt", 1.603, 3.092, 26.643], ["Pt", 4.232, 8.391, 26.643], ["Pt", 4.08, 14.368, 26.643], ["Pt", 4.383, 2.414, 26.643], ["Si", 0.539, 7.728, 28.456], ["Si", 0.387, 13.705, 28.456], ["Si", 0.69, 1.751, 28.456], ["Si", 3.241, 9.721, 28.456], ["Si", 3.089, 15.698, 28.456], ["Si", 3.392, 3.744, 28.456], ["Pt", 1.6, 5.393, 28.456], ["Pt", 1.449, 11.37, 28.456], ["Pt", 1.297, 17.347, 28.456], ["Pt", 4.357, 6.072, 28.456], ["Pt", 4.205, 12.049, 28.456], ["Pt", 4.508, 0.095, 28.456], ["Mo", 0.876, 1.209, 15.438], ["Mo", 0.092, 3.855, 15.384], ["Mo", 4.863, 6.418, 15.246], ["Mo", 4.015, 8.938, 15.358], ["Mo", 3.058, 11.493, 15.31], ["Mo", 2.154, 14.09, 15.421], ["Mo", 1.289, 16.586, 15.263], ["Mo", 3.587, 1.241, 15.297], ["Mo", 2.955, 3.907, 15.441], ["Mo", 2.119, 6.462, 15.363], ["Mo", 1.235, 9.023, 15.468], ["Mo", 0.278, 11.559, 15.313], ["Mo", 4.869, 14.1, 15.394], ["Mo", 4.127, 16.645, 15.335], ["Mo", 1.882, 2.585, 13.174], ["Mo", 1.133, 5.138, 13.167], ["Mo", 0.262, 7.692, 13.146], ["Mo", 4.918, 10.244, 13.178], ["Mo", 3.985, 12.81, 13.163], ["Mo", 3.148, 15.343, 13.145], ["Mo", 2.72, -0.016, 13.16], ["Mo", 4.67, 2.556, 13.179], ["Mo", 3.861, 5.135, 13.165], ["Mo", 3.003, 7.706, 13.149], ["Mo", 2.132, 10.244, 13.159], ["Mo", 1.22, 12.801, 13.177], ["Mo", 0.368, 15.353, 13.145], ["Mo", 5.491, -0.006, 13.145], ["Mo", 2.885, 3.838, 10.946], ["Mo", 2.029, 6.398, 10.942], ["Mo", 1.17, 8.97, 10.937], ["Mo", 0.295, 11.53, 10.947], ["Mo", 4.969, 14.087, 10.939], ["Mo", 4.113, 16.656, 10.94], ["Mo", 3.706, 1.287, 10.945], ["Mo", 0.104, 3.844, 10.944], ["Mo", 4.798, 6.401, 10.942], ["Mo", 3.936, 8.959, 10.944], ["Mo", 3.071, 11.522, 10.952], ["Mo", 2.203, 14.089, 10.935], ["Mo", 1.348, 16.65, 10.938], ["Mo", 0.944, 1.284, 10.947], ["Si", 0.414, 7.593, 17.385], ["Si", 0.609, 13.672, 17.511], ["Si", 1.709, 2.731, 17.25], ["Si", 3.21, 9.791, 17.521], ["Si", 2.947, 15.669, 17.399], ["Si", 4.578, 2.514, 17.214], ["Pt", 1.421, 5.254, 17.649], ["Pt", 1.421, 11.335, 17.77], ["Pt", 1.239, 17.474, 17.773], ["Pt", 4.162, 6.018, 17.772], ["Pt", 4.23, 12.154, 17.685], ["Pt", 4.495, 0.087, 17.726], ["Si", 2.422, 6.675, 19.309], ["Si", 2.463, 12.757, 19.379], ["Si", 2.707, 0.839, 19.421], ["Si", 5.3, 4.693, 19.399], ["Si", 5.168, 10.696, 19.348], ["Si", 5.1, 16.716, 19.381], ["Pt", 1.404, 8.924, 19.271], ["Pt", 1.394, 15.027, 19.407], ["Pt", 1.684, 3.105, 19.592], ["Pt", 4.175, 8.436, 19.418], ["Pt", 4.178, 14.453, 19.42], ["Pt", 4.484, 2.402, 19.616], ["Si", 0.52, 7.73, 21.158], ["Si", 0.398, 13.699, 21.172], ["Si", 0.728, 1.694, 21.24], ["Si", 3.217, 9.714, 21.194], ["Si", 3.136, 15.693, 21.21], ["Si", 3.392, 3.806, 21.234], ["Pt", 1.554, 5.44, 21.262], ["Pt", 1.448, 11.365, 21.128], ["Pt", 1.319, 17.343, 21.192], ["Pt", 4.306, 6.093, 21.201], ["Pt", 4.213, 12.033, 21.239], ["Pt", 4.526, 0.048, 21.296], ["Si", 2.514, 6.759, 23.032], ["Si", 2.368, 12.684, 22.988], ["Si", 2.677, 0.753, 23.025], ["Si", 5.336, 4.759, 23.014], ["Si", 5.214, 10.719, 23.02], ["Si", 5.075, 16.66, 23.05], ["Pt", 1.451, 9.07, 22.975], ["Pt", 1.326, 15.019, 23.0], ["Pt", 1.609, 3.09, 23.033], ["Pt", 4.235, 8.408, 23.02], ["Pt", 4.098, 14.354, 23.034], ["Pt", 4.392, 2.435, 23.019]]}, "run_times": ["r²SCAN relaxation of a bulk crystal, in our DFT code (1 atoms): 5 s on 8 vCPUs (AMD EPYC).", "r²SCAN relaxation of a bulk crystal, in our DFT code (8 atoms): 27 s on 16 vCPUs (AMD EPYC).", "r²SCAN relaxation of the bulk crystals on their common plane lattice, in our DFT code (8 atoms): 155 s on 16 vCPUs (Intel Xeon).", "search for the stack's forms with the learned potentials PET-MAD-XS and PET-MAD, 2 runs (154 to 156 atoms): 900 to 1,488 s each on 16 vCPUs (AMD EPYC).", "r²SCAN relaxation of the stack, in our DFT code, 7 runs (153 to 158 atoms): 36 to 66 s each on one H100.", "r²SCAN single point of a strained bulk crystal, in our DFT code, 2 runs (1 to 8 atoms): 33 to 100 s each on 16 vCPUs (AMD EPYC).", "r²SCAN single point, in our DFT code, 2 runs (70 to 154 atoms): 62 to 107 s each on one H100.", "r²SCAN relaxation of one of the parted halves, in our DFT code, 2 runs (70 to 84 atoms): 305 to 317 s each on 16 vCPUs (AMD EPYC, Intel Xeon).", "r²SCAN single point, in our DFT code, in which at least one calculation stopped for want of memory: 619 s on 16 vCPUs (Intel Xeon).", "PBEsol relaxation of a bulk crystal, in our DFT code (1 atoms): 7 s on 8 vCPUs (AMD EPYC).", "PBEsol relaxation of a bulk crystal, in our DFT code (8 atoms): 21 s on 16 vCPUs (AMD EPYC).", "PBEsol single point, in our DFT code, in which at least one calculation stopped for want of memory, 2 runs: 1,244 to 1,251 s each on 16 vCPUs (Intel Xeon).", "PBEsol single point, in our DFT code (70 atoms): 730 s on 32 vCPUs (Intel Xeon).", "RPBE relaxation of a bulk crystal, in our DFT code (1 atoms): 7 s on 8 vCPUs (AMD EPYC).", "RPBE relaxation of a bulk crystal, in our DFT code (8 atoms): 25 s on 16 vCPUs (AMD EPYC).", "RPBE single point, in our DFT code, in which at least one calculation stopped for want of memory: 417 s on 16 vCPUs (Intel Xeon).", "RPBE single point, in our DFT code, 2 runs (70 to 154 atoms): 31 to 49 s each on one H100.", "r²SCAN single point, in our DFT code (84 atoms): 5,512 s on 16 vCPUs (Intel Xeon).", "PBEsol single point, in our DFT code, 2 runs (84 to 154 atoms): 24 to 50 s each on one H100.", "RPBE single point, in our DFT code (84 atoms): 726 s on 16 vCPUs (Intel Xeon 6975P-C).", "r²SCAN transmission in our DFT code (284 atoms): 221 s on one H100.", "PBEsol transmission in our DFT code (284 atoms): 120 s on one H100.", "LAK transmission in our DFT code (284 atoms): 226 s on one H100.", "PBEsol+SOC transmission in our DFT code (284 atoms): 713 s on one H100."]}